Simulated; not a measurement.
{"formula": "AuZnAl4", "space_group": "P4/mmm", "property": "relaxed structure and formation energy", "method": {"name": "r²SCAN", "program": "our DFT code", "known_error": "On alloys and other crystals with few anions or none in our tests, it missed measured formation enthalpies by 0.05 eV per atom and volumes by 1.5% on average. Its competing phases and elements may have used any of our builds. Put on one zero, their energies agreed within 0.13 meV per atom in nine of ten, but about one magnetic run in fifty ended in another state."}, "notes": ["A learned potential took the relaxation's first steps, and DFT finished it. No distortion of lower symmetry was looked for, except any that an order of spins or orbitals brings, so the crystal may be unstable against one.", "The values with spin–orbit coupling rest on a further run, with no atom moved. All the others leave it out. In our tests on six compounds, our DFT code and VASP differed by 0.01 eV per atom on average in the coupling's effect on the formation energy.", "The hull is built from a list of measured and predicted phases of these elements, in the same method. Most of those were relaxed by a learned potential and then loosely by DFT, which in a few left the potential's cell as it was.", "In our tests the cohesive energies of 22 transition metals missed by 0.4 eV per atom on average, and a compound carries its elements' errors in proportion.", "The states at the Fermi level are averaged over about 0.1 eV.", "The formation energy is relative to fcc Au, hcp Zn and fcc Al.", "Our list of phases has no other structure of this formula, so none was compared."], "structure": {"cell": {"a": 4.222, "c": 5.94}, "sites": [["Au", "1a", 0, 0, 0], ["Zn", "1d", 0.5, 0.5, 0.5], ["Al", "4i", 0, 0.5, 0.2529]], "relaxed_in": "r²SCAN", "before_relaxation": {"source": "a guess, made by putting other elements into another crystal's structure, and relaxing or resizing it with learned potentials", "space_group": "P4/mmm", "cell": {"a": 4.231, "c": 5.923}, "sites": [["Au", "1a", 0, 0, 0], ["Zn", "1d", 0.5, 0.5, 0.5], ["Al", "4i", 0, 0.5, 0.2524]]}}, "values": {"formation_energy_eV_per_atom": -0.237, "energy_above_hull_meV_per_atom": 3, "cohesive_energy_eV_per_atom": 3.45, "band_gap_eV": 0.0, "states_at_fermi_level_per_eV_per_atom": 0.22, "unenhanced_sommerfeld_coefficient_mJ_per_K2_per_mol_of_atoms": 0.52, "density_g_per_cm3": 5.81, "volume_Å3_per_atom": 17.65, "magnetic_order": "none", "formation_energy_with_spin_orbit_eV_per_atom": -0.262, "band_gap_with_spin_orbit_eV": 0.0, "states_at_fermi_level_with_spin_orbit_per_eV_per_atom": 0.2, "dimensions_of_bonding": 3, "is_polar": false, "nearest_neighbours_Å": {"Zn–Al": 2.57, "Au–Al": 2.59}, "neighbours": {"Au": "8 Al at 2.59 Å [cube]", "Zn": "8 Al at 2.57 Å [cube]", "Al": "2 Zn at 2.57 Å, 2 Au at 2.59 Å and 6 Al (1 at 2.94, 4 at 2.99 and 1 at 3.00 Å)"}, "lowest_mixture_of_other_formulas": [{"formula": "Au2ZnAl6", "space_group": "Immm", "share_of_atoms": 0.75, "formation_energy_eV_per_atom": -0.32, "structure_is_by_analogy": true}, {"formula": "Al", "share_of_atoms": 0.167}, {"formula": "Zn", "share_of_atoms": 0.083}], "energy_above_that_mixture_meV_per_atom": 3}, "notes_on_the_results": {"notes": ["The relaxed crystal is itself among the listed phases, one built by analogy with a form of CuAuAl₄.", "No lower state came from starting with parallel spins."]}, "run_times": {"relaxation_and_ground_state": ["The learned potential PET-MAD, first guess at the structure, which DFT may not use (6 atoms): 14 s on 4 vCPUs (AMD EPYC).", "Our DFT code, r²SCAN single point, 5 runs (6 atoms): from 6 s (96 k-points, spin-polarised) to 8 s (294 k-points, spin-polarised, light settings) on 4 vCPUs (AMD EPYC), summing to 35 s.", "Our DFT code, r²SCAN relaxation (6 atoms, 392 k-points, 4 steps): 11 s on 4 vCPUs (AMD EPYC).", "Our DFT code, r²SCAN relaxation (6 atoms, 810 k-points, 5 steps): 6 s on 16 vCPUs (AMD EPYC).", "Our DFT code, r²SCAN single point with band energies (6 atoms, 400 k-points, bands at 207 k-points): 10 s on 4 vCPUs (AMD EPYC).", "Our DFT code, r²SCAN single point with density of states (6 atoms, 245 k-points, 1,960-point k-mesh for the density of states): 10 s on 4 vCPUs (AMD EPYC).", "Our DFT code, r²SCAN+SOC single point with density of states (6 atoms, 245 k-points, 1,960-point k-mesh for the density of states): 10 s on 16 vCPUs (AMD EPYC).", "Together these used 9.6 vCPU-minutes."]}}